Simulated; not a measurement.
{"formula": "Li3NiFe3O8", "space_group": "R-3m", "property": "orbital make-up of the electronic states", "method": {"name": "r²SCAN+U (U = 2.4 eV on Ni and 2.5 eV on Fe), with Löwdin's projections of the states", "program": "our DFT code", "known_error": "In our tests on eleven compounds of Cr to Ni, VASP's U, which acts on other orbitals than our DFT code's, gave the d states 1 to 9 points more of the valence edge, in one made the lowest empty state another band's, and moved the d states' centre up by up to 0.4 eV and the anion's p down by up to 0.6 in the five where those were compared, while another choice of orbitals often changes a share by 10 to 60% of itself."}, "notes": ["Our DFT code projects the states on free atoms' orbitals, made orthogonal by Löwdin's method, and our own script averages over energy, so counts and shares are approximate.", "A shell's centre is the mean energy of the middle 80% of its filled states, over all its element's atoms, and its marks are the means around their 10% and 90% points. Its count includes its share of the bonds, so a formally empty shell has one too.", "What a shell has below the lowest energy that is counted, as in the 2s bands of N, O and F, is left out, so its count can be short.", "Energies are from the valence-band top, and states are counted down to −12 eV. A shell may have gaps between its marks, so its centre is a mean and needn't be a level. Weight in a distant band can pull a mark far out, and the centre too.", "The U lowers the filled states of the shell that it acts on and raises the empty ones, so these figures depend on its size.", "The shares of the highest filled and the lowest empty state are means over any states that are degenerate with them. Those within 0.3 eV can differ, since a flatter band nearby can outweigh that state.", "The rest of the states lies in shells that aren't named, such as most elements' outer s, or in no orbital, as between the atoms. Most metals' empty p shells aren't projected on, so their neighbours' counts and shares take in part of that weight.", "The remaining notes are on the crystal's structure and ground state.", "In our tests on oxides, the gap in r²SCAN with a U missed measured ones by 0.5 eV on average, and was about as often too wide as too narrow.", "r²SCAN+U can choose the wrong magnetic order, or give one to a crystal that really has none."], "structure": {"cell": {"a": 5.851, "c": 14.414}, "sites": [["Li", "9d", 0.5, 0, 0.5], ["Ni", "3a", 0, 0, 0], ["Fe", "9e", 0.5, 0, 0], ["O", "6c", 0, 0, 0.2569], ["O", "18h", 0.1548, 0.8452, 0.0724]], "relaxed_in": "r²SCAN+U (U = 2.4 eV on Ni and 2.5 eV on Fe)", "starting_structure": "a calculated one from the Materials Project"}, "values": {"filled_shells": {"Ni 3d": {"electrons_per_atom": 8.0, "centre_eV": -4.1, "lower_mark_eV": -5.9, "upper_mark_eV": -1.9}, "Fe 3d": {"electrons_per_atom": 5.7, "centre_eV": -5.87, "lower_mark_eV": -7.3, "upper_mark_eV": -2.1}, "O 2p": {"electrons_per_atom": 5.1, "centre_eV": -2.99, "lower_mark_eV": -5.8, "upper_mark_eV": -0.8}}, "shares_within_0.3_eV_of_the_valence_band_top_percent": {"O 2p": 80, "Fe 3d": 17, "Ni 3d": 2, "the rest": 1}, "shares_within_0.3_eV_of_the_conduction_band_bottom_percent": {"Ni 3d": 43, "O 2p": 38, "Fe 3d": 14, "the rest": 5}, "shares_of_the_highest_filled_state_percent": {"O 2p": 79, "Fe 3d": 17, "Ni 3d": 4, "the rest": 1}, "shares_of_the_lowest_empty_state_percent": {"Ni 3d": 47, "O 2p": 36, "Fe 3d": 10, "the rest": 7}}, "ground_state": {"method": "r²SCAN+U", "program": "our DFT code", "energy_above_hull_meV_per_atom": 44, "magnetic_order": "antiferromagnetic"}, "run_times": {"this_property": ["Our DFT code, r²SCAN+U single point with density of states (30 atoms, 5×5×5 k-mesh, 11×11×11 k-mesh for the density of states, spin-polarised): 3.8 min on 16 vCPUs (Intel Xeon)."]}}